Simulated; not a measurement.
{"formula": "AgCd2InS4", "space_group": "I-42m", "property": "point defect", "of": {"defect": "Cd on In's site"}, "method": {"name": "HSE06 supercell at one k-point, with the atoms held where r²SCAN+rVV10 left them after a search in PBEsol, and corrected for its size", "program": "VASP 6.6.1, with our DFT code for the band gap and the permittivities, and pydefect 0.10.1 for the correction", "known_error": "This sort of defect wasn't checked systematically, but donors' levels deeper than 0.1 eV were 0.3 eV from measured ones on average, and anion vacancies' 0.5 eV."}, "notes": ["Charges from +3 to −1 were calculated, in a supercell of 48 atoms whose images lie 10.9 Å apart. There, at one mean-value k-point, away from Γ, VASP relaxed 13 defect structures with PBEsol, and then, with r²SCAN+rVV10, the best at each charge that the defect held. A relaxation stops, often at its first step in the second functional, once it is predicted to gain under 4 meV more in the first or 8 meV in the second, and that gain is counted. One that runs out of steps may have up to 50 meV left. The size correction (after Kumagai and Oba) uses a static permittivity of 9.1 to 9.3 by axis.", "Only the nearest neighbours are listed, so longer bonds may be left out.", "The remaining notes are on the crystal's structure and ground state.", "r²SCAN+rVV10 puts Cu's and Ag's filled d levels too high, so such a compound's gap is typically 0.6 to 1.1 eV too narrow, and can close."], "caution": "Some of these results are doubtful; see the notes after them.", "structure": {"cell": {"a": 5.864, "c": 11.463}, "sites": [["Ag", "2a", 0, 0, 0], ["Cd", "4d", 0, 0.5, 0.25], ["In", "2b", 0, 0, 0.5], ["S", "8i", 0.2444, 0.2444, 0.377]], "relaxed_in": "r²SCAN+rVV10", "starting_structure": "a calculated one from the Alexandria database"}, "values": {"host_band_gap_eV": 1.76, "stable_charges": [0, -1], "transition_levels": [{"charges": "0/-1", "above_valence_band_eV": null, "below_conduction_band_eV": null}]}, "ground_state": {"method": "r²SCAN+rVV10", "program": "our DFT code", "energy_above_hull_meV_per_atom": 5, "magnetic_order": "none"}, "notes_on_the_results": {"notes": ["VASP then ran HSE06 on three of the defect's structures and on the perfect cell, with the atoms held. Those are the states that were stable in r²SCAN or might become so, and the hybrid hasn't tested any other charge. The valence-band top is the perfect cell's highest level, moved by r²SCAN's step from its k-point to the true top, and the gap of 1.8 eV is HSE06's by our DFT code.", "A carrier is widely spread in the hybrid. In so small a cell its exchange with itself and the size correction then make its level too deep, so that isn't settled. In our tests such acceptors came out 0.15 to 0.35 eV deeper than measured.", "As the Fermi level rises through the gap, the defect's charge goes from 0 to −1. (0/−1) isn't settled, and came out 0.25 eV above the valence-band top and 1.51 eV below the conduction-band bottom. No positive state was found to be stable in the gap (though the crossing (+1/0) lies only 0.23 eV inside the valence band).", "Counting from the valence-band top, the study from r²SCAN+rVV10's energies, in the same gap, has (0/−1) at 0.12 eV.", "At a charge of −1, it has 4 S at 2.53 Å, where In had 4 S at 2.47 Å. At a charge of 0, with one unpaired electron and 50% of the atoms' spin on four S and two Ag, it has 4 S at 2.53 Å, where In had 4 S at 2.47 Å.", "At a charge of 0 a carrier has a wide orbital, which in so small a cell gains up to 0.11 eV too much by exchange with itself, so it may be bound that much less."]}, "run_times": {"this_property": ["Our DFT code, r²SCAN single point, 2 runs (8 atoms): 9 s (75 k-points) and 10 s (200 k-points) on 4 vCPUs (AMD EPYC).", "Our DFT code, r²SCAN single point with band energies, 3 runs (8 atoms): from 7 s (75 k-points, bands at 3 k-points) to 15 s (75 k-points, bands at 49 k-points) on 4 vCPUs (AMD EPYC), summing to 32 s.", "Our DFT code, HSE06 single point (8 atoms, 75 k-points): 25 s on 16 vCPUs (AMD EPYC).", "Our DFT code, r²SCAN DFPT Γ-point phonons, permittivity and Born charges with their ground state (8 atoms, 147 k-points, 8×8×8 k-mesh for the density and further k-points of its own for the field's response): 71 s on 16 vCPUs (AMD EPYC).", "pydefect, finite-size charge corrections, 14 runs: 2 to 3 s each on 4 vCPUs, summing to 38 s.", "Its runs, timed or not, include those on the perfect crystal, and the semilocal search for the defect's structures."]}}